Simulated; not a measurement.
{"formula": "GeSiS3", "space_group": "P2_1/c", "property": "point defect", "of": {"defect": "interstitial H"}, "method": {"name": "DD-RSH-CAM supercell at one k-point, with the atoms held where r²SCAN+rVV10 left them after a search in PBEsol, and corrected for its size", "program": "VASP 6.6.1, with our DFT code for the band gap and the permittivities, and pydefect 0.10.1 for the correction", "known_error": "Hydrogen's levels were 0.13 eV from measured ones on average in eight semiconductors."}, "notes": ["Charges from +1 to −1 were calculated, in a supercell of 60 atoms whose images lie 10.5 Å apart. There, at one mean-value k-point, away from Γ, VASP relaxed twelve defect structures with PBEsol, and then, with r²SCAN+rVV10, the best at each charge that the defect held. A relaxation stops, often at its first step in the second functional, once it is predicted to gain under 4 meV more in the first or 8 meV in the second, and that gain is counted. One that runs out of steps may have up to 50 meV left. The size correction (after Kumagai and Oba) uses a static permittivity of 5.9 to 14.5 by axis.", "Only its likeliest places were calculated, so a lower one may have been missed. Only the nearest neighbours are listed, so longer bonds may be left out.", "The remaining notes are on the crystal's structure and ground state.", "The gap in r²SCAN+rVV10 is typically 20 to 30% too narrow, by our tests."], "structure": {"cell": {"a": 7.05, "b": 10.491, "c": 6.562, "beta": 107.14}, "sites": [["Ge", "4e", 0.1244, 0.0429, 0.2774], ["Si", "4e", 0.3083, 0.7245, 0.4861], ["S", "4e", 0.0492, 0.664, 0.9], ["S", "4e", 0.2169, 0.5296, 0.4398], ["S", "4e", 0.5084, 0.7355, 0.8039]], "relaxed_in": "r²SCAN+rVV10", "starting_structure": "a calculated one from the Alexandria database"}, "values": {"host_band_gap_eV": 3.27, "stable_charges": [1, -1], "transition_levels": [{"charges": "+1/-1", "above_valence_band_eV": 1.72, "below_conduction_band_eV": 1.55}]}, "ground_state": {"method": "r²SCAN+rVV10", "program": "our DFT code", "energy_above_hull_meV_per_atom": 26, "magnetic_order": "none"}, "notes_on_the_results": {"notes": ["VASP then ran DD-RSH-CAM on three of the defect's structures and on the perfect cell, with the atoms held. Those are the states that were stable in r²SCAN or might become so, and the hybrid hasn't tested any other charge. The valence-band top is the perfect cell's highest level, moved by r²SCAN's step from its k-point to the true top, and the gap of 3.3 eV is DD-RSH-CAM's by our DFT code. DD-RSH-CAM's share of exact exchange falls from 100% at short range to 17% at long range, which is the inverse of the crystal's electronic permittivity, and is half way between at 0.4 Å.", "As the Fermi level rises through the gap, the defect's charge goes from +1 to −1. (+1/−1) lies 1.72 eV above the valence-band top and 1.55 eV below the conduction-band bottom. It takes more than one electron at once (negative U), and there the charge 0 lies 0.32 eV higher.", "Counting from the valence-band top, the study from r²SCAN+rVV10's energies, in HSE06's gap of 2.9 eV, has (+1/−1) at 1.33 eV. That puts (+1/−1) 1.56 eV below HSE06's conduction-band bottom.", "At a charge of +1, it has 1 S at 1.36 Å. At a charge of −1, it has 1 Ge at 1.64 Å, and one Ge atom has moved 0.8 Å towards it."]}, "run_times": {"this_property": ["Our DFT code, r²SCAN DFPT permittivity and Born charges with their ground state (20 atoms, 32 k-points, further k-points of its own for the field's response): 4 s on one H100 GPU.", "Our DFT code, RPA@r²SCAN dielectric matrix at one q-point with its ground state (20 atoms, 2 k-points, 1,935 empty bands, 150 eV screening cutoff): 96 s on 16 vCPUs (AMD EPYC).", "Our DFT code, DD-RSH-CAM single point (20 atoms, 24 k-points): 86 s on 16 vCPUs (AMD EPYC).", "Our DFT code, DD-RSH-CAM's screened stand-in single point with band energies (20 atoms, 24 k-points, bands at 2 k-points): 3.8 min on 16 vCPUs (AMD EPYC).", "Our DFT code, r²SCAN single point, 2 runs (20 atoms): 10 s (24 k-points) and 17 s (90 k-points) on 4 vCPUs (Intel Xeon 6975P-C).", "Our DFT code, r²SCAN single point with band energies, 3 runs (20 atoms, 24 k-points): from 11 s (bands at 17 k-points) to 36 s (bands at 78 k-points) on 4 vCPUs, summing to 65 s.", "Our DFT code, r²SCAN single point with band energies (20 atoms, 48 k-points, bands at 4 k-points): 3 s on one H100 GPU.", "Our DFT code, HSE06 single point with band energies (20 atoms, 24 k-points, bands at 2 k-points): 3.9 min on 16 vCPUs (AMD EPYC).", "Our DFT code, r²SCAN DFPT Γ-point phonons, permittivity and Born charges with their ground state (20 atoms, 32 k-points, further k-points of its own for the field's response): 2.5 min on 4 vCPUs (AMD EPYC 9R45).", "pydefect, finite-size charge corrections, 14 runs: 2 to 4 s each on 4 vCPUs (AMD EPYC), summing to 40 s.", "Its runs, timed or not, include those on the perfect crystal, and the semilocal search for the defect's structures."]}}